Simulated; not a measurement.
{"formula": "NaOCN", "space_group": "R3m", "property": "refractive index and optical absorption", "method": {"name": "r²SCAN by independent particles, moved to HSE06's gap, without excitons, local fields, phonons or spin–orbit coupling", "program": "dft", "known_error": "In our tests on 54 crystals with direct gaps over 1.2 eV, it missed the refractive index measured below the gap by 3% on average, while Abbe numbers were about a quarter too high, and absorption near the edge was often only half the measured."}, "notes": ["Local fields, which are strong in a molecule or a molecular ion, would lower the index most along its bonds, and can halve the birefringence, though they hardly changed a carbonate's.", "The remaining notes are on the crystal's structure and ground state.", "A real form can lie above another if it is made at high pressure or temperature. DFT can also misrank two forms, as r²SCAN puts rutile above anatase, and hcp Co above bcc.", "The gap in r²SCAN is typically 20 to 30% too narrow, by our tests."], "caution": "The crystal's structure or ground state is in some doubt; see the notes after the results.", "values": {"refractive_index_at_long_wavelengths": 1.55, "electronic_permittivity": 2.39, "refractive_index_at_589_nm": 1.56, "refractive_index_at_589_nm_by_polarisation": {"across c": 1.4, "along c": 1.85}, "birefringence_at_long_wavelengths": 0.43, "birefringence_at_589_nm": 0.451, "abbe_number": 52, "onset_of_direct_absorption_at_1_per_μm_eV": 6.45, "onset_above_band_gap_eV": 0.48, "onset_of_direct_absorption_at_10_per_μm_eV": 8.61, "direct_absorption_at_589_nm_per_μm": 0, "efficiency_of_an_ideal_solar_cell_0.5_μm_thick_by_direct_absorption_percent": 0.0}, "measured": ["The measured refractive index is 1.629, for light polarised along c, by grain immersion in white light, on a powder (Swanson et al., NBS Monograph 25, Section 2, 1963).", "The measured refractive index is 1.39, for light polarised in the basal plane, by grain immersion in white light, on a powder (Swanson et al., NBS Monograph 25, Section 2, 1963).", "An index that is measured with visible or near-infrared light lies above its long-wavelength limit, and the more so the nearer the light is to the gap.", "Measured: refractive index 1.389 (F5_1 type, at 589 nm, in the basal plane).", "Measured: refractive index 1.627 (F5_1 type, at 589 nm, along c)."], "structure": {"cell": {"a": 3.581, "c": 15.058}, "sites": [["Na", "3a", 0, 0, 0], ["C", "3a", 0, 0, 0.4961], ["O", "3a", 0, 0, 0.577], ["N", "3a", 0, 0, 0.4176]], "relaxed_in": "r²SCAN", "starting_structure": "a calculated one from the Materials Project"}, "ground_state": {"method": "r²SCAN", "program": "dft", "energy_above_hull_meV_per_atom": 79, "magnetic_order": "none"}, "notes_on_the_results": {"notes": ["Every transition is moved up by 0.98 eV, which makes the least direct gap 6.15 eV, as in HSE06. The band gap in HSE06 is 5.96 eV, and without phonons nothing is absorbed between the two.", "The transition across r²SCAN's least direct gap, at Γ, is weak: its Kane energy 2|p|²/m is 0.36 eV, as a mean over polarisations (0.54 across c and 0.00 along c). That is summed over the 2 transitions within about 0.03 eV of the lowest. No transition at that point up to 3.0 eV higher has a mean Kane energy of 1 eV.", "Some polarisation reaches 1 per μm at 6.24 eV, and at 7.60 eV all of them do, a spread of 1.36 eV. By axis, it is first reached at 6.24 eV across c and 7.60 eV along c. In between, the strongest absorption falls back to 1.7 per μm, at 7.60 eV.", "Up to 13 eV, the mean ε₂, smoothed, has peaks of 11 at 9.4 eV, 1.8 at 11.6 eV and 1.6 at 12.4 eV.", "The onsets share the error of HSE06's gap. In our tests on crystals other than halides to which it gave 4 to 6 eV, HSE06 missed 14 measured band gaps by 0.4 eV on average, nearly always too narrow, and 28 edges of absorption by as much, either way.", "The remaining notes are on the crystal's structure and ground state.", "The crystal lies 79 meV per atom above another structure of this formula, one from our own calculations in space group R-3c."]}, "run_times": {"this_property": ["HSE06 single point with band energies (4 atoms, 108 k-points, bands at 2 k-points): 10 s on 16 vCPUs (Intel Xeon).", "r²SCAN single point with independent-particle optics, 2 runs (4 atoms, 320 k-points): 4 s (1 k-point for the optics, 9 empty bands) and 23 s (13 empty bands) on 4 vCPUs (AMD EPYC).", "Together these used 4.5 vCPU-minutes."]}}